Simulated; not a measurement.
{"formula": "KPr(SeO4)2", "space_group": "P2_1/c", "property": "band gap under pressure", "method": {"name": "r²SCAN, from cells of slightly less and more volume with the shape and atoms relaxed, at 0 K", "program": "our DFT code", "known_error": "In our tests of r²SCAN on nine mostly stiff crystals without moments, the gap's dE/d ln V was on average 1.0 eV from the measured one and its dE/dP 7 meV per GPa, though a soft crystal's error per GPa can be many times that; none of those tests used our PAW files with 4f in the core."}, "notes": ["With 4f held in the core, the band edges are those of the other electrons, and the real crystal may have a 4f level between them.", "The remaining notes are on the crystal's structure and ground state.", "Pr is calculated as trivalent, with its 4f electrons held in the core, so their moment and levels are left out. Its PAW file is pslibrary's, regenerated with an added f projector that was set by agreement with VASP.", "Pr's filled 4f level can really lie above the anions' bands, and narrow the gap greatly.", "The gap in r²SCAN is usually too narrow, unless a real 4f level lies inside it."], "caution": "Some of these results are doubtful; see the notes after them.", "structure": {"cell": {"a": 8.755, "b": 7.396, "c": 11.131, "beta": 91.66}, "sites": [["K", "4e", 0.066, 0.1439, 0.3414], ["Pr", "4e", 0.4421, 0.6662, 0.652], ["Se", "4e", 0.2162, 0.6581, 0.4102], ["Se", "4e", 0.3075, 0.1636, 0.6078], ["O", "4e", 0.0871, 0.5166, 0.3646], ["O", "4e", 0.1238, 0.1465, 0.6027], ["O", "4e", 0.1916, 0.7463, 0.0423], ["O", "4e", 0.2468, 0.6839, 0.8088], ["O", "4e", 0.3608, 0.1601, 0.1937], ["O", "4e", 0.3813, 0.5521, 0.443], ["O", "4e", 0.3749, 0.168, 0.4721], ["O", "4e", 0.3969, 0.5001, 0.1859]], "relaxed_in": "r²SCAN", "starting_structure": "a measured one from the Crystallography Open Database"}, "values": {"gap_slope_with_pressure_meV_per_GPa": 14.8, "gap_slope_with_log_volume_eV": -0.58, "least_direct_gap_slope_with_log_volume_eV": -0.58, "hydrostatic_bulk_modulus_GPa": 39.3}, "ground_state": {"method": "r²SCAN", "program": "our DFT code", "energy_above_hull_meV_per_atom": 0, "band_gap_eV": 4.56, "magnetic_order_without_4f_moments": "none"}, "notes_on_the_results": {"notes": ["With 2% less and more volume (steps of 0.02 in ln V), and the shape and atoms relaxed, the pressure changes by +0.86 and −0.71 GPa, which is a bulk modulus of 39.3 GPa. Each 1% of volume changes a by 0.61%, b by 0.21% and c by 0.18%, and the angles too.", "The r²SCAN gap changes by +13 meV when squeezed and by −10 meV when stretched, so dE/d ln V is −0.58 eV and dE/dP is 14.8 meV per GPa.", "The gap stays direct, so the least direct gap has nearly the same slope.", "A slope of under 1 eV in the volume is within the method's error, so even its sign is unsure."]}, "run_times": {"this_property": ["Our DFT code, r²SCAN relaxation in a fixed cell, 7 runs (48 atoms, 60 k-points): from 53 s (4 steps) to 1.9 min (6 steps) on 16 vCPUs (Intel Xeon), summing to 9.4 min.", "Our DFT code, r²SCAN single point with band energies, 3 runs (48 atoms, 18 k-points): from 16 s (bands at 22 k-points) to 59 s (bands at 47 k-points) on 16 vCPUs (Intel Xeon), summing to 1.7 min.", "Together these used 3.0 vCPU-hours."]}}